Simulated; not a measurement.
{"formula": "CaY2S4", "space_group": "Pnma", "property": "point defect", "of": {"defect": "Mg on Y's site", "site": ["Y", "4c", 0.3917, 0.25, 0.9168]}, "method": {"name": "r²SCAN supercell at one k-point, searched from several starting structures in PBEsol, corrected for its size, and set against HSE06's band edges", "program": "VASP 6.6.1, with our DFT code for the band edges and the permittivity, and pydefect 0.10.1 for the correction", "known_error": "Twenty-four acceptors' levels were 0.26 eV from measured ones on average, and mostly too deep, and localised holes were up to 0.8 eV too deep; formation energies were 0.5 eV off for Schottky and Frenkel pairs, nearly all in halides, and a like calculation of neutral oxygen vacancies was 0.8 eV off."}, "notes": ["Charges from +1 to −1 were calculated, in a supercell of 84 atoms whose images lie 11.7 Å apart. There, at one mean-value k-point, away from Γ, VASP relaxed eleven defect structures with PBEsol, and then, with r²SCAN, the best at each charge that the defect held. A relaxation stops, often at its first step in the second functional, once it is predicted to gain under 4 meV more in the first or 8 meV in the second, and that gain is counted. One that runs out of steps may have up to 50 meV left. The size correction (after Kumagai and Oba) uses a static permittivity of 14.3 to 15.5 by axis. Of two sites it is on the one that is lowest at a charge of −1, by 0.05 eV in PBEsol. Its other charges were started only there, and on another site its levels may differ.", "The remaining notes are on the crystal's structure and ground state.", "The gap in r²SCAN is typically 20 to 30% too narrow, by our tests."], "caution": "Some of these results are doubtful; see the notes after them.", "structure": {"cell": {"a": 12.997, "b": 3.898, "c": 13.133}, "sites": [["Ca", "4c", 0.1298, 0.25, 0.0819], ["Y", "4c", 0.3541, 0.25, 0.2967], ["Y", "4c", 0.3917, 0.25, 0.9168], ["S", "4c", 0.0288, 0.25, 0.8824], ["S", "4c", 0.2442, 0.25, 0.4744], ["S", "4c", 0.2821, 0.25, 0.737], ["S", "4c", 0.4672, 0.25, 0.1173]], "relaxed_in": "r²SCAN", "starting_structure": "a calculated one from the Materials Project"}, "values": {"host_band_gap_eV": 2.47, "stable_charges": [0, -1], "further_charges_may_be_stable": true, "transition_levels": [{"charges": "0/-1", "above_valence_band_eV": 0.33, "below_conduction_band_eV": 2.14, "kind": "hole localised at the defect"}], "formation_energy_with_fermi_level_at_valence_band_top_eV": {"+1": 1.54, "0": 1.46, "-1": 1.79}, "formation_energy_with_fermi_level_in_mid_gap_eV": 0.55, "growth_for_these_energies": {"favours_the_defect": "most", "chemical_potentials_from_elements_at_0_K_eV": {"Mg": -3.35, "Y": -6.02}, "in_equilibrium_with": ["elemental S", "solid CaS from the Materials Project", "solid MgS from the Materials Project"]}, "unpaired_electrons": {"0": 1, "-1": 0}, "capture_of_a_carrier": {"charge_before": 0, "captures": "electron", "zero_phonon_line_eV": 2.14, "relaxation_energy_eV": 0.82, "mean_phonon_energy_meV": 27, "huang_rhys_factor": 29.9, "classical_barrier_to_nonradiative_capture_eV": 0.53, "emission_peak_if_radiative_eV": 1.31, "emission_width_at_300_K_eV": 0.51}}, "ground_state": {"method": "r²SCAN", "program": "our DFT code", "energy_above_hull_meV_per_atom": 0, "magnetic_order": "none"}, "notes_on_the_results": {"notes": ["Aligned by the mean electrostatic potential, HSE06's valence-band top lies 0.37 eV below r²SCAN's, and its conduction-band bottom 0.15 eV above r²SCAN's, whose gap is 1.94 eV with the supercell's settings. Unless it is said below, a deep level stays put while those edges move, so its depth changes by that edge's shift.", "At the level (0/−1) the hole is localised on a pair of S that were 3.66 Å apart. Its energy is taken from the orbital that it empties, in the distorted cell with that orbital filled, since r²SCAN would spread it out, and moves with the valence-band top from r²SCAN to HSE06. It isn't known whether the defect can turn positive, since no starting structure put a second hole into the first one's distortion.", "At a charge of −1, it has 6 S at 2.64 to 2.80 Å, where Y had 6 S at 2.71 to 2.81 Å. At a charge of 0 the defect has the localised hole. It is shared by two S, which close from 3.66 to 3.18 Å and hold 39% and 33% of its orbital.", "At a charge of +1 it or the atoms near it can rearrange, but the best such structure that was found misses being stable by 0.09 eV where it comes nearest: it has 6 S at 2.50 to 2.87 Å, where Y had 6 S at 2.71 to 2.81 Å, and lies 0.4 Å off the site, and 2 S atoms have moved 0.9 Å off their sites, and two S have formed a bond of 2.13 Å.", "At a charge of 0 the defect can capture an electron from the conduction-band bottom, which frees 2.14 eV. The atoms then move, by 3.6 amu^½ Å in mass-weighted distance, and give 0.82 eV to phonons, so the emission peaks at 1.31 eV. Of that relaxation, 0.18 eV is the correction for the cell's size, mostly for the ions' polarisation beyond it. The motion and its forces are only those within the cell. By the forces that set off that motion, the phonons' mean energy is 27 meV, and so the Huang–Rhys factor is 30. That makes the band 0.35 eV wide at half its height in the cold, and 0.51 eV at 300 K. The two states' parabolas cross 0.53 eV up, which is the classical barrier to capture without light. Any error in HSE06's gap passes into these energies. Stiff modes rule the phonons' mean energy, so the Huang–Rhys factor is a lower bound. In our tests in GaN, this method's emission peaks were 0.15 to 0.9 eV too low.", "With the Fermi level less than 0.68 eV below the conduction-band bottom its energy is below zero, so it would form until it had pushed the Fermi level back.", "Only the nearest neighbours are listed, so longer bonds may be left out. HSE06 often makes so wide a gap too narrow, by a few tenths of an eV or, in the widest, by over 2 eV, so levels may lie further from one edge or both than is given, and one just inside the true gap may be missed. The edges' error also passes into the formation energies of charged states, and of those with a shallow or localised carrier.", "The remaining notes are on the crystal's structure and ground state.", "Learned potentials relaxed some other structures of this formula and put them higher, and DFT didn't calculate them, so one may still be lower."]}, "run_times": {"this_property": ["Our DFT code, r²SCAN single point (28 atoms, 20 k-points): 20 s on 4 vCPUs (AMD EPYC).", "Our DFT code, HSE06 single point (28 atoms, 24 k-points): 3.9 min on 32 vCPUs (AMD EPYC).", "Our DFT code, r²SCAN single point with band energies (28 atoms, 32 k-points, bands at 4 k-points): 10 s on 16 vCPUs (AMD EPYC).", "Our DFT code, r²SCAN DFPT Γ-point phonons, permittivity and Born charges with their ground state (28 atoms, 24 k-points, further k-points of its own for the field's response): 3.6 min on 16 vCPUs (AMD EPYC).", "pydefect, finite-size charge corrections, 18 runs: 2 to 4 s each on 4 vCPUs (AMD EPYC), summing to 46 s.", "Its runs, timed or not, include those on the perfect crystal, and any on an element, but not those behind its hull of competing phases."]}}